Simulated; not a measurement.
{"formula": "Bi2Se3", "space_group": "P-3m1", "property": "Bader charges", "method": {"name": "r²SCAN+rVV10, with Bader's analysis of the density", "program": "our DFT code", "known_error": "In our tests on over 100 crystals, our DFT code's and VASP's mean charges of an element differed by 0.01 e in the median, and by about 0.3 e at most, in perchlorates, where our DFT code's match a calculation with all the electrons."}, "notes": ["Sites are numbered by element in the order of the structure's list, and are given only where an element's atoms differ by 0.05 e or more.", "A Bader charge is not an oxidation state: in a salt it's usually smaller, and in an alloy it also counts how the atoms share the space.", "Our own script averages the atoms' charges, and gives any maximum of the density on a bond between two like atoms of a non-metal or metalloid to those atoms.", "The values leave out spin–orbit coupling.", "The remaining notes are on the crystal's structure and ground state.", "The ground state's two gaps alone don't show whether spin–orbit coupling has inverted the bands.", "Without spin–orbit coupling, the gap in r²SCAN+rVV10 of a compound of Pb, Bi or Po can be far wider than the real one, as it is in PbTe and Bi₂Te₃.", "With spin–orbit coupling a gap in r²SCAN+rVV10 is usually too narrow, unless the bands are inverted, so it needn't be nearer the real one than the gap without."], "values": {"mean_charges_e": {"Bi": 1.11, "Se": -0.74}, "charges_of_unlike_sites_e": {"Se1": -0.9, "Se2": -0.66}, "mean_basin_volumes_Å3": {"Bi": 24.1, "Se": 33.2}}, "structure": {"cell": {"a": 4.137, "c": 9.974}, "sites": [["Bi", "2d", "1/3", "2/3", 0.1941], ["Se", "1a", 0, 0, 0], ["Se", "2d", "1/3", "2/3", 0.65]], "relaxed_in": "r²SCAN+rVV10", "starting_structure": "a calculated one from the Alexandria database"}, "ground_state": {"method": "r²SCAN+rVV10", "program": "our DFT code", "energy_above_hull_meV_per_atom": 0, "magnetic_order": "none"}, "notes_on_the_results": {"notes": ["The remaining notes are on the crystal's structure and ground state.", "The crystal's relaxation began in space group C2/m with 5 atoms in the primitive cell, and ended within 0.03 Å of the higher symmetry of space group P-3m1."]}, "run_times": {"this_property": ["Our DFT code, r²SCAN+rVV10 single point with Bader charges (5 atoms, 243 k-points): 12 s on 4 vCPUs (AMD EPYC)."]}}